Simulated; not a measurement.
{"formula": "TiTaMoRh", "space_group": "F-43m", "property": "orbital make-up of the electronic states", "method": {"name": "r²SCAN, with Löwdin's projections of the states", "program": "our DFT code", "known_error": "In our tests on 61 crystals, our DFT code and VASP agreed within 0.05 eV on a centre and 1 point on a share nine times in ten, but another choice of orbitals often changes a share by 10 to 60% of itself, and typically moves a centre by 0.1 eV, or by 0.3 for an early metal's d and 0.7 for a metal's p."}, "notes": ["Our DFT code projects the states on free atoms' orbitals, made orthogonal by Löwdin's method, and our own script averages over energy, so counts and shares are approximate.", "A shell's centre is the mean energy of the middle 80% of its filled states, over all its element's atoms, and its marks are the means around their 10% and 90% points. Its count includes its share of the bonds, so a formally empty shell has one too.", "Energies are from the Fermi level, and states are counted down to −12 eV, or −17 for Ti 3d, Ta 5d and Mo 4d. A shell may have gaps between its marks, so its centre is a mean and needn't be a level. Weight in a distant band can pull a mark far out, and the centre too.", "Densities of states are of both spins, and are converged to about 5%, except beside narrow peaks and in dips. Those at the Fermi level are averaged over about 0.1 eV, so beside a steep edge they take in its tail.", "The rest of the states lies in shells that aren't named, such as most elements' outer s, or in no orbital, as between the atoms. Most metals' empty p shells aren't projected on, so their neighbours' counts and shares take in part of that weight.", "These states are calculated without spin–orbit coupling, which would split Ta 5d."], "values": {"filled_shells": {"Ti 3d": {"electrons_per_atom": 2.7, "centre_eV": -2.38, "lower_mark_eV": -4.7, "upper_mark_eV": -0.9}, "Ta 5d": {"electrons_per_atom": 3.8, "centre_eV": -3.0, "lower_mark_eV": -4.8, "upper_mark_eV": -1.2}, "Mo 4d": {"electrons_per_atom": 5.6, "centre_eV": -2.26, "lower_mark_eV": -4.7, "upper_mark_eV": -1.0}, "Rh 4d": {"electrons_per_atom": 8.1, "centre_eV": -3.82, "lower_mark_eV": -4.9, "upper_mark_eV": -1.8}}, "states_at_the_fermi_level_per_eV_per_atom": 0.36, "mean_states_per_eV_per_atom_in_ranges_from_the_fermi_level": {"−1.5 to 0 eV": 0.71, "−0.3 to 0 eV": 0.21, "0 to 0.3 eV": 0.69, "0 to 1.5 eV": 1.11}, "shares_at_the_fermi_level_percent": {"Ti 3d": 24, "Rh 4d": 21, "Ta 5d": 20, "Mo 4d": 16, "the rest": 18}, "states_at_the_fermi_level_per_eV_per_atom_of_its_element": {"Ti 3d": 0.35, "Ta 5d": 0.29, "Mo 4d": 0.24, "Rh 4d": 0.31}}, "structure": {"cell": {"a": 6.298}, "sites": [["Ti", "4a", 0, 0, 0], ["Ta", "4b", 0.5, 0.5, 0.5], ["Mo", "4c", 0.25, 0.25, 0.25], ["Rh", "4d", 0.75, 0.75, 0.75]], "relaxed_in": "r²SCAN", "starting_structure": "a calculated one from the Alexandria database"}, "ground_state": {"method": "r²SCAN", "program": "our DFT code", "energy_above_hull_meV_per_atom": 25, "magnetic_order": "none"}, "notes_on_the_results": {"notes": ["Within 1.5 eV of the Fermi level the density of states, per eV and atom and averaged over about 0.1 eV, is highest (1.52) at the lower end of that range. Within 1.5 eV of the Fermi level it is lowest (0.15) at −0.35 eV."]}, "run_times": {"this_property": ["Our DFT code, r²SCAN single point with density of states (4 atoms, 10×10×10 k-mesh, 18×18×18 k-mesh for the density of states): 18 s on 4 vCPUs (AMD EPYC)."]}}